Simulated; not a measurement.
{"property": "hyperfine couplings of a paramagnetic defect, as ESR and ENDOR would see them", "host": "bixbyite In₂O₃", "formula": "In2O3", "defect": "Tc on a site of In", "symbol": "Tc_In", "charge": 1, "spin_S": "3/2", "lies_on": "site 1 of In's 2 kinds (6 O at a mean 2.18 Å in the crystal)", "method": "Every coupling is calculated by DFT, and not measured, in the plane-wave PAW program VASP 6.6.1 (a patched build), with the tensors as in Szász, Hornos, Marsman and Gali (Phys. Rev. B 88, 075202). Each is under its method's name: the screened hybrid HSE06; DD-PBE0, an unscreened hybrid with a share of 1/ε∞ = 0.232 of exact exchange (with ε∞ from r²SCAN in our DFT code); the meta-GGA r²SCAN; or the GGA PBEsol. With less exact exchange a trapped carrier tends to spread further. The cell has 160 sites, on r²SCAN's lattice from our DFT code, with the Γ point alone, a cutoff of 400 eV and the PAW files In_d, O and Tc_sv_GW. The starting structure and the spin came from an earlier search over sites, shapes and spins, in r²SCAN and HSE06 in our DFT code. HSE06 relaxed it at that spin, aiming at forces under 0.05 eV/Å. Each method was then made self-consistent at that one structure and spin, from HSE06's orbitals. The contact term includes VASP's perturbative term for the core's polarisation at O and Tc, which VASP finds with a GGA's potential in every method. It leaves out the frozen core's polarisation at In. No zero-field splitting is given, since this method can't give one for spins on heavier atoms or on separate anions. The calculation is scalar-relativistic, with no spin–orbit coupling, and so has no g shift and no orbital term. It has no vibrations either. Nuclear spins, moments and abundances are from EasySpin's table, after Stone (IAEA INDC(NDS)-0658 and 0650).", "lab_check": "For transition-metal guests' own nuclei, the method missed its check against 28 measured couplings: HSE06's median error in a coupling's size was 39%, with 8 within 30%. DD-PBE0's was 39%, r²SCAN's 51% and PBEsol's 48%. Even the 16 d³ and d⁵ ions of V to Fe, which have little orbital moment, were all too small in size in HSE06, by 30 to 57%. The 5 d⁷ and d⁸ ions of Co, Ni and Cu, whose orbital term is left out, were all too large, by 15 to 216%. For nuclei other than transition-metal guests' own, the method passed its check against 73 measured couplings of 45 centres: HSE06's median error in a coupling's size was 7%, with 65 within 30%. DD-PBE0's was 7%, r²SCAN's 10% and PBEsol's 19%. HSE06's median error in 16 measured quadrupole couplings' sizes was 8%, and 58 of 71 centres had the point group of their source's model. Signs weren't checked, and many of the measured values were read from abstracts or from others' tables. Another 8 measured centres have no finished calculation.", "known_error": "In tests in HSE06 on a few centres, the largest coupling of the atom with the most spin changed by up to 7% in a cell twice as large (5 centres, in SiC, AlN, Si₃N₄ and HfO₂), by up to 3% with a higher cutoff and finer grids (9 centres), and by under 1% when relaxed further (10). In the first two of those tests, weaker couplings changed by up to 11% and 6%. All of those were at the Γ point. For five more centres in smaller cells of InGaZnO₄, In₂O₃ and ZnO, three of them at a mean-value point, the higher cutoff and finer grids changed none by over 4%. In narrower gaps the spin reaches further, and the errors are larger: for Se⁺ in Si, in PBEsol, 512 sites on a mesh changed the nearest Si's coupling by about 20%, and a weaker one by over a factor of two. Each PAW file was tested on a few small radicals or free ions, against all-electron X2C in PySCF in the same functional, with the coupling's operator by our own code. Each isotope below has VASP's error in a for the worst test with s-like spin, and for the worst with pure p or d spin, whose a comes from polarisation alone, where there was such a test. Those errors are percentages of the all-electron HSE06 value, and a positive one lies on the side away from zero. With p or d spin, much of r²SCAN's and PBEsol's difference from HSE06 in a is this error in the core's treatment, so b and the atoms' spins compare the functionals more fairly. The field gradients weren't tested in that way. Quadrupole couplings of B, Zn, Ga, Ge and In may be somewhat off. Searching 47 defects again, with three times the random moves, found a state that was over 0.1 eV lower at 5 of their 154 stable charges (3%), all in oxides.", "definitions": "Couplings are for H = S·A·I, with the state's whole spin S, and include the sign of the isotope's magnetic moment. The isotropic part a is the contact term. The axial part b is half of the dipolar principal value of largest size, so an axial tensor has a + 2b along its axis and a − b across it. At g = 2, 28.0 MHz splits a line by 1 mT. Vzz is the electric field gradient's principal value of largest size, and η is |Vxx − Vyy|/|Vzz|. In the methods other than HSE06, b and Vzz are from the principal values whose axes lie nearest to HSE06's. An atom's spin is the net spin, in electrons, of all the space that is nearer to it than to any other atom, so a vacancy's is shared among its neighbours. The parts by angular momentum are those within its PAW sphere, which misses much of a diffuse orbital and can take in some of a neighbour's. Places are in Å from the defect's middle. They and the axes are in the Cartesian frame of the primitive cell below. A small v is a vacancy.", "notes": ["Spin lies in the d shell of Tc. Except in high-spin d⁵ and octahedral d³, the missing orbital term can change its couplings by up to a factor of three, or even their sign."], "structure_in_HSE06": {"in_words": "One Tc lies on a 6-fold site of In, with 6 O at 2.04 Å.", "atoms_as_element_x_y_z_spin": ["Tc 0.00 0.00 0.00 2.48", "O -1.28 0.87 -1.33 0.06", "O 0.87 -1.33 -1.28 0.06", "O 1.33 1.28 -0.87 0.06", "O -1.33 -1.28 0.87 0.06", "O 1.28 -0.87 1.33 0.06", "O -0.87 1.33 1.28 0.06"]}, "spin_on_all_atoms_by_element": {"HSE06": {"In": 0.07, "O": 0.45, "Tc": 2.48}, "DD-PBE0": {"In": 0.07, "O": 0.45, "Tc": 2.47}, "r²SCAN": {"In": 0.09, "O": 0.51, "Tc": 2.41}, "PBEsol": {"In": 0.13, "O": 0.63, "Tc": 2.24}}, "isotopes": {"⁹⁹Tc": {"I": "9/2", "γ/2π_MHz/T": 9.629, "Q_barn": -0.129, "natural_abundance_percent": 0.0, "tests_on_radicals": {"with pure d spin": {"all_electron_a_in_HSE06_MHz": -621, "VASP's_error_percent": {"HSE06": 1, "r²SCAN": 2, "PBEsol": 0}}}}, "¹¹⁵In": {"I": "9/2", "γ/2π_MHz/T": 9.386, "Q_barn": 0.77, "natural_abundance_percent": 95.71, "tests_on_radicals": {"with s-like spin": {"all_electron_a_in_HSE06_MHz": 3007, "VASP's_error_percent": {"HSE06": -3, "r²SCAN": 0, "PBEsol": 1}}, "with pure p spin": {"all_electron_a_in_HSE06_MHz": -489, "VASP's_error_percent": {"HSE06": -3, "r²SCAN": 2, "PBEsol": -2}}, "VASP's_error_in_b_in_HSE06_percent": 0}}, "¹⁷O": {"I": "5/2", "γ/2π_MHz/T": -5.774, "Q_barn": -0.0256, "natural_abundance_percent": 0.038, "tests_on_radicals": {"with s-like spin": {"all_electron_a_in_HSE06_MHz": -275, "VASP's_error_percent": {"HSE06": 3, "r²SCAN": 15, "PBEsol": 6}}, "with pure p spin": {"all_electron_a_in_HSE06_MHz": -58.8, "VASP's_error_percent": {"HSE06": 5, "r²SCAN": 69, "PBEsol": 19}}, "VASP's_error_in_b_in_HSE06_percent": 2}}}, "about_the_shells": "No symmetry was imposed on the runs. The approximate point group has those of the crystal's operations that keep the nearby atoms within 0.07 Å (0.2 Å in a flexible network, if its bonds match), and the main spins and their couplings within 15%, in HSE06 or on a mesh if one was run. Spins and tensors are averaged over it, since the supercell and its k-point often have less symmetry than the defect. Where they split like nuclei by more than that, the group found is too low. A shell is the nuclei of one element that lie about as far from the defect's middle and whose principal values match within about 5% of the largest, by symmetry or by chance. Its values are their mean, and its place, neighbours and axis are those of one of them. Only the defect's own atoms, those with the most spin and the most strongly coupled are given, and none that lies nearly as close to the defect's image in the next cell. The values are for one frozen structure, whose spin can be gathered on fewer atoms than ESR finds. A real centre that hops or tunnels between like distortions shows their average, and one on another of the host's sites may differ.", "approximate_point_group": "S6", "shells": [{"nucleus": "⁹⁹Tc", "count": 1, "role": "the defect's own and the one with the most spin in HSE06", "place_Å": "0.00 0.00 0.00", "neighbours": "6 O at 2.04 Å", "spin_on_each_atom": {"HSE06": 2.481, "DD-PBE0": 2.471, "r²SCAN": 2.408, "PBEsol": 2.243}, "spin_in_its_sphere_in_HSE06": {"s": 0.012, "p": 0.008, "d": 2.338, "f": 0.002}, "isotropic_a_MHz": {"HSE06": -312, "DD-PBE0": -320, "r²SCAN": -306, "PBEsol": -181}, "core's_part_of_a_in_HSE06_MHz": -79.9, "axial_b_MHz": {"HSE06": 7.94, "DD-PBE0": 7.99, "r²SCAN": 6.24, "PBEsol": 6.6}, "principal_values_in_HSE06_MHz": [-320, -320, -296], "axis_of_b_in_HSE06": "0.58 0.58 0.58", "quadrupole_coupling_eQVzz/h_MHz": {"HSE06": -17.7, "DD-PBE0": -17.6, "r²SCAN": -17.2, "PBEsol": -17.5}, "η_in_HSE06": 0.0}, {"nucleus": "¹¹⁵In", "count": 6, "place_Å": "2.18 0.01 -2.54", "from_the_nearest_atom_with_the_most_spin_Å": 3.35, "neighbours": "6 O at 2.12 to 2.27 Å", "spin_on_each_atom": {"HSE06": 0.009, "DD-PBE0": 0.01, "r²SCAN": 0.011, "PBEsol": 0.016}, "spin_in_its_sphere_in_HSE06": {"s": 0.007, "p": 0.004, "d": 0.001}, "isotropic_a_MHz": {"HSE06": 63.0, "DD-PBE0": 64.1, "r²SCAN": 79.7, "PBEsol": 115}, "axial_b_MHz": {"HSE06": 1.97, "DD-PBE0": 1.99, "r²SCAN": 2.0, "PBEsol": 2.33}, "principal_values_in_HSE06_MHz": [66.9, 61.1, 60.9], "axis_of_b_in_HSE06": "-0.57 0.03 0.82", "quadrupole_coupling_eQVzz/h_MHz": {"HSE06": 145, "DD-PBE0": 145, "r²SCAN": 139, "PBEsol": 140}, "η_in_HSE06": 0.8}, {"nucleus": "¹¹⁵In", "count": 6, "place_Å": "-2.88 -0.02 -2.53", "from_the_nearest_atom_with_the_most_spin_Å": 3.84, "neighbours": "6 O at 2.12 to 2.22 Å", "spin_on_each_atom": {"HSE06": 0.002, "DD-PBE0": 0.003, "r²SCAN": 0.003, "PBEsol": 0.003}, "spin_in_its_sphere_in_HSE06": {"s": 0.002, "p": 0.001}, "isotropic_a_MHz": {"HSE06": 14.8, "DD-PBE0": 15.0, "r²SCAN": 17.8, "PBEsol": 14.6}, "axial_b_MHz": {"HSE06": 0.7, "DD-PBE0": 0.71, "r²SCAN": 0.73, "PBEsol": 0.77}, "principal_values_in_HSE06_MHz": [16.2, 14.1, 14.0], "axis_of_b_in_HSE06": "0.77 0.20 0.61", "quadrupole_coupling_eQVzz/h_MHz": {"HSE06": -122, "DD-PBE0": -122, "r²SCAN": -117, "PBEsol": -118}, "η_in_HSE06": 0.55}, {"nucleus": "¹⁷O", "count": 6, "place_Å": "0.87 -1.33 -1.28", "from_the_nearest_atom_with_the_most_spin_Å": 2.04, "neighbours": "1 Tc at 2.04 Å and 3 In at 2.19 to 2.27 Å", "spin_on_each_atom": {"HSE06": 0.062, "DD-PBE0": 0.063, "r²SCAN": 0.069, "PBEsol": 0.076}, "spin_in_its_sphere_in_HSE06": {"p": 0.02}, "isotropic_a_MHz": {"HSE06": -0.13, "DD-PBE0": -0.17, "r²SCAN": -3.04, "PBEsol": -1.06}, "core's_part_of_a_in_HSE06_MHz": 1.26, "axial_b_MHz": {"HSE06": 2.05, "DD-PBE0": 2.03, "r²SCAN": 1.84, "PBEsol": 1.91}, "principal_values_in_HSE06_MHz": [3.97, -2.74, -1.62], "axis_of_b_in_HSE06": "-0.53 0.61 0.59", "quadrupole_coupling_eQVzz/h_MHz": {"HSE06": -2.33, "DD-PBE0": -2.3, "r²SCAN": -2.21, "PBEsol": -1.94}, "η_in_HSE06": 0.72}, {"nucleus": "¹⁷O", "count": 6, "place_Å": "0.97 1.42 -3.69", "from_the_nearest_atom_with_the_most_spin_Å": 4.08, "neighbours": "4 In at 2.12 to 2.23 Å", "spin_on_each_atom": {"HSE06": 0.009, "DD-PBE0": 0.009, "r²SCAN": 0.011, "PBEsol": 0.017}, "spin_in_its_sphere_in_HSE06": {"s": 0.001, "p": 0.007}, "isotropic_a_MHz": {"HSE06": -1.85, "DD-PBE0": -1.88, "r²SCAN": -2.44, "PBEsol": -3.84}, "core's_part_of_a_in_HSE06_MHz": 0.39, "axial_b_MHz": {"HSE06": -0.32, "DD-PBE0": -0.32, "r²SCAN": -0.35, "PBEsol": -0.41}, "principal_values_in_HSE06_MHz": [-2.48, -1.82, -1.24], "quadrupole_coupling_eQVzz/h_MHz": {"HSE06": -1.27, "DD-PBE0": -1.26, "r²SCAN": -1.15, "PBEsol": -1.29}, "η_in_HSE06": 0.89}, {"nucleus": "¹⁷O", "count": 6, "place_Å": "-0.96 -3.66 -1.35", "from_the_nearest_atom_with_the_most_spin_Å": 4.01, "neighbours": "4 In at 2.12 to 2.24 Å", "spin_on_each_atom": {"HSE06": 0.001, "DD-PBE0": 0.001, "r²SCAN": 0.001, "PBEsol": 0.002}, "isotropic_a_MHz": {"HSE06": -0.4, "DD-PBE0": -0.41, "r²SCAN": -0.46, "PBEsol": -0.31}, "core's_part_of_a_in_HSE06_MHz": 0.01, "axial_b_MHz": {"HSE06": -0.17, "DD-PBE0": -0.17, "r²SCAN": -0.16, "PBEsol": -0.19}, "principal_values_in_HSE06_MHz": [-0.74, -0.25, -0.2], "axis_of_b_in_HSE06": "0.29 0.91 0.31", "quadrupole_coupling_eQVzz/h_MHz": {"HSE06": 1.63, "DD-PBE0": 1.63, "r²SCAN": 1.58, "PBEsol": 1.55}, "η_in_HSE06": 0.5}, {"nucleus": "¹⁷O", "count": 6, "place_Å": "-4.07 1.41 -1.35", "from_the_nearest_atom_with_the_most_spin_Å": 4.51, "neighbours": "4 In at 2.15 to 2.20 Å", "spin_on_each_atom": {"HSE06": 0.002, "DD-PBE0": 0.002, "r²SCAN": 0.002, "PBEsol": 0.003}, "spin_in_its_sphere_in_HSE06": {"p": 0.001}, "isotropic_a_MHz": {"HSE06": -0.31, "DD-PBE0": -0.32, "r²SCAN": -0.43, "PBEsol": -0.62}, "core's_part_of_a_in_HSE06_MHz": 0.06, "axial_b_MHz": {"HSE06": -0.13, "DD-PBE0": -0.13, "r²SCAN": -0.13, "PBEsol": -0.15}, "principal_values_in_HSE06_MHz": [-0.57, -0.28, -0.07], "quadrupole_coupling_eQVzz/h_MHz": {"HSE06": 1.17, "DD-PBE0": 1.17, "r²SCAN": 1.11, "PBEsol": 1.08}, "η_in_HSE06": 0.35}], "agreement_between_methods": {"about": "Each is against HSE06. The overlap is 1 − Σ|s − s′|/Σ(|s| + |s′|) over all atoms, and is 1 where their spins are the same. The counts and the mean are over the shells above that have a principal value of 5 MHz or more in HSE06, and the mean is of the changes' sizes, in the principal value whose axis lies nearest to that of HSE06's largest. DD-PBE0 has nearly HSE06's share of exact exchange in this host, so their agreement is little test.", "DD-PBE0": {"overlap_of_the_atoms'_spins": 1.0, "shells_with_the_same_sign_of_a": "3 of 3", "same_strongest_shell": true, "mean_change_in_the_largest_principal_value_percent": 2}, "r²SCAN": {"overlap_of_the_atoms'_spins": 0.98, "shells_with_the_same_sign_of_a": "3 of 3", "same_strongest_shell": true, "mean_change_in_the_largest_principal_value_percent": 16}, "PBEsol": {"overlap_of_the_atoms'_spins": 0.92, "shells_with_the_same_sign_of_a": "3 of 3", "same_strongest_shell": true, "mean_change_in_the_largest_principal_value_percent": 40}}, "host_crystal": {"space_group": "Ia-3", "primitive_cell_Å": ["5.0785 5.0785 5.0785", "5.0785 -5.0785 -5.0785", "-5.0785 5.0785 -5.0785"], "supercell_matrix": [[-1, 1, 0], [-1, -1, -2], [-1, -2, -1]], "nearest_image_Å": 14.4}, "run_times": ["a rough start in PBEsol or PBEsol+U, an HSE06 relaxation, and the couplings in HSE06 and then in the three other methods, in VASP (160 atoms): 8,818 s on 32 vCPUs (AMD EPYC)."]}